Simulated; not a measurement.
{"formula": "Ba3Au2Zn", "space_group": "P4/mmm", "property": "optical response and colour of a metal", "method": {"name": "r²SCAN", "program": "dft", "known_error": "In our tests on 21 metals, its reflectance near 633 nm missed the measured one by 4 percentage points in the median, but by 19 to 28 in copper, TiN and AuAl₂, and in an earlier test by 38 in VN."}, "notes": ["The spectrum is that of independent particles, without local fields or spin–orbit coupling. The free electrons' damping isn't calculated, but taken as 0.1 eV. The transitions between bands are smeared by 0.1 eV, and their lifetimes, which would smooth peaks and dips, are left out.", "A reflectance is a flat surface's at normal incidence, and the colour is that of its mirror reflection in daylight. They and ε are means over polarisations. The film is free-standing and has that mean ε, and the sunlight is AM1.5G. The sphere is far smaller than the wavelength, and a value for a range is a mean over photon energy. The dip is the lowest clear local minimum from 390 to 750 nm, and its place is only rough.", "r²SCAN puts the filled d bands of Au too high, so any transitions from them begin too low, in a true metal by some tenths of an eV.", "The lowest plasmon is taken as the first energy at which ε₁ rises through zero with an ε₂ under 2, or under 5 if that zero is sharp. The strongest peak of energy loss can lie far higher."], "structure": {"cell": {"a": 4.01, "c": 12.12}, "sites": [["Ba", "1a", 0, 0, 0], ["Ba", "2g", 0, 0, 0.3276], ["Au", "2h", 0.5, 0.5, 0.1655], ["Zn", "1d", 0.5, 0.5, 0.5]], "relaxed_in": "r²SCAN", "starting_structure": "a guess, made by putting other elements into a structure that a learned potential had relaxed, and scaling its cell"}, "values": {"unscreened_plasma_energy_of_free_electrons_eV": 4.12, "least_unscreened_plasma_energy_over_polarisations_eV": 4.06, "polarisation_of_plasmon_and_onset": "none, as they are those of the mean ε", "lowest_plasmon_eV": 2.97, "interband_onset_eV": null, "width_of_clear_window_above_plasmon_eV": 0.0, "reflectance_percent": {"450 nm": 43, "550 nm": 44, "633 nm": 49, "650 nm": 52}, "permittivity_at_633_nm": {"ε1": -3.4, "ε2": 6.7}, "dip_in_reflectance": {"wavelength_nm": 400, "reflectance_percent": 14}, "interband_ε2": {"0.5 eV": 46, "0.75 eV": 12, "1 eV": 9.1, "1.25 eV": 10, "1.5 eV": 10, "2 eV": 6.5, "3 eV": 2.4, "5 eV": 4.5}, "plasmonic_quality_−ε1/ε2_at_633_nm": 0.5, "colour_CIELAB": {"L*": 73, "a*": 0, "b*": 4, "C*": 4}, "sunlight_absorbed_by_an_opaque_piece_percent": 42, "daylight_through_a_10_nm_film_percent": 50, "width_of_hyperbolic_range_eV": 0.0, "absorption_of_a_small_sphere_in_water_um2_per_um3": {"400 to 700 nm": 41, "700 to 1350 nm": 11}, "mean_interband_ε2_from_800_to_2500_nm": 14}, "ground_state": {"method": "r²SCAN", "program": "dft", "energy_above_hull_meV_per_atom": 42, "magnetic_order": "none"}, "notes_on_the_results": {"notes": ["The free electrons' plasma energy is 4.12 eV (4.1 across c and 4.2 along c). With the transitions between bands, the lowest plasmon lies at 2.97 eV, where the mean ε₁ rises through zero and ε₂, with the free electrons' part, is 2.5. With such a loss a zero counts only if its width is under a fifth of its energy, and this one's width is 0.43 eV. By axis, the lowest plasmons are: 2.92 eV across c and 3.04 eV along c.", "Up to 8 eV, the mean ε₂ of the transitions between bands has local peaks of 7.5 at 3.6 eV, 7.1 at 4.4 eV and 4.1 at 6.6 eV. It is already over 1 at 0.3 eV, the lowest energy that is looked at, so no onset is given. It is over 1 at the plasmon, so no clear window, in which it would stay under 1, opens there.", "Between 0.5 and 5 eV, a small sphere of it in water absorbs with its most prominent peak at 2.80 eV, where its cross-section for each volume is 68 μm² per μm³ and ε is −2.8 + 3.8i for the polarisation that absorbs most. By 5 eV that cross-section has risen further, to 98. The sphere's plasmon needs ε₁ near −3.5 and a small ε₂.", "From 4.40 eV to 4.53 eV, ε₁ is negative for one polarisation and positive for another, and that is the widest of several such stretches. But to count as hyperbolic it has to be larger in size than ε₂ in both, and no such range is 0.05 eV wide. Within that stretch it comes nearest at 4.46 eV, where ε is −0.36 + 6.8i across c and 0.38 + 6.6i along c.", "The remaining notes are on the crystal's structure and ground state.", "Another structure of this formula, one from Alexandria in space group Pnma, lies 26 meV per atom below the crystal."]}, "run_times": {"this_property": ["r²SCAN single point with independent-particle optics (6 atoms, 324 k-points, 162-point k-mesh for the optics, 111 bands, k·p interpolation between the k-points): 1.7 min on 4 vCPUs (Intel Xeon)."]}}